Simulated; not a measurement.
{"material": "amorphous C₆₃Si₁₆H₁₄N₇ at 2.438 g/cm³", "nominal_atomic_percent": {"C": 63.0, "H": 14.0, "N": 7.0, "Si": 16.0}, "how_its_cells_were_made": "Learned potentials (NEPs) cooled 6 melts of about 112 atoms (starting temperature 3900 to 4000 K) at 8.8 to 35 K/ps, at the stated density. Of several coolings of each, the amorphous one of lowest energy was annealed by the learned potential PET-MAD. The amorphous ones were 4 from NEP89. VASP, in r²SCAN+rVV10 without spin, then relaxed each glass's atoms at 0 K. Springs hindered gas molecules from forming while it was hot. The density is an input. So fast a quench leaves far more dangling bonds than a real film has, and the composition may really crystallise or unmix.", "cell": "Number 3 of 4. One cell's values scatter about the glass's.", "atoms_in_the_cell": {"C": 71, "H": 16, "N": 8, "Si": 18}, "structure": {"method": "A learned potential's quench, last relaxed in r²SCAN+rVV10 by our DFT code.", "cubic_cell_side_angstrom": 10.041, "positions_angstrom": {"C": [[8.11, 4.23, 3.84], [0.88, 0.57, 4.92], [9.4, 6.31, 3.21], [8.49, 8.77, 0.03], [4.36, 1.2, 1.49], [2.05, 4.16, 8.99], [6.69, 4.01, 4.17], [4.03, 8.91, 3.41], [5.35, 2.53, 3.09], [0.49, 0.29, 8.65], [1.55, 3.11, 3.59], [3.48, 0.65, 8.86], [6.11, 2.64, 4.25], [0.85, 5.89, 7.02], [9.16, 3.61, 4.54], [2.36, 3.43, 4.6], [6.02, 9.5, 0.98], [9.27, 5.31, 0.59], [1.98, 0.82, 6.02], [3.65, 8.91, 1.89], [2.59, 8.3, 7.44], [2.12, 2.83, 9.48], [2.3, 0.23, 4.65], [6.91, 6.72, 4.55], [9.31, 7.3, 4.17], [6.28, 9.04, 5.43], [0.83, 2.61, 1.5], [2.78, 5.81, 2.8], [1.61, 3.5, 2.26], [6.39, 1.51, 5.01], [4.78, 7.65, 3.79], [5.0, 3.52, 0.87], [2.73, 8.84, 4.34], [7.38, 8.12, 9.53], [8.26, 5.42, 2.9], [0.95, 2.29, 0.1], [8.28, 4.94, 1.48], [4.19, 9.66, 9.59], [2.53, 4.63, 1.86], [5.8, 0.24, 4.69], [0.32, 8.26, 4.31], [8.49, 0.89, 6.2], [8.07, 7.59, 4.72], [5.93, 4.81, 3.05], [0.39, 0.99, 9.96], [8.76, 9.73, 5.46], [0.39, 5.9, 1.05], [9.96, 1.64, 2.08], [8.42, 9.83, 0.96], [7.51, 7.25, 8.32], [4.88, 0.15, 3.67], [10.04, 9.45, 4.99], [6.9, 6.07, 3.06], [3.39, 2.06, 9.5], [4.9, 8.52, 9.19], [0.48, 6.31, 2.4], [7.34, 1.63, 6.11], [2.27, 5.8, 6.42], [1.74, 6.74, 3.01], [9.12, 4.72, 9.26], [4.77, 1.3, 2.81], [7.14, 0.1, 1.49], [1.62, 7.95, 3.8], [6.12, 8.54, 9.98], [5.5, 3.64, 2.16], [7.75, 8.81, 5.25], [4.52, 9.87, 1.01], [4.28, 2.28, 0.63], [4.57, 7.07, 5.37], [5.78, 7.73, 4.85], [9.6, 0.69, 1.07]], "H": [[3.72, 7.9, 1.49], [10.0, 4.29, 4.62], [1.03, 8.68, 0.57], [7.34, 4.56, 1.14], [2.79, 0.94, 4.0], [0.06, 6.21, 6.33], [8.84, 3.27, 5.51], [6.0, 9.12, 6.5], [7.05, 0.92, 2.19], [3.98, 5.1, 5.66], [3.3, 3.92, 4.41], [6.63, 7.42, 7.68], [6.71, 6.84, 2.32], [8.39, 7.52, 7.73], [2.61, 9.23, 1.77], [3.48, 4.16, 1.67]], "N": [[2.5, 6.78, 9.48], [5.79, 2.96, 8.38], [4.8, 5.61, 5.31], [4.58, 5.58, 8.3], [7.36, 4.6, 6.99], [8.39, 2.22, 8.5], [3.55, 3.17, 6.91], [0.56, 2.9, 7.08]], "Si": [[2.89, 7.55, 5.84], [3.2, 4.75, 7.61], [0.45, 4.4, 8.02], [0.12, 1.99, 3.87], [8.86, 2.98, 9.98], [4.38, 2.16, 7.99], [2.08, 2.65, 6.19], [1.97, 5.44, 0.3], [5.55, 4.47, 9.3], [7.2, 2.87, 7.46], [7.56, 5.41, 8.56], [0.13, 8.66, 9.44], [3.85, 7.23, 8.5], [9.62, 1.5, 7.55], [2.14, 10.04, 7.7], [1.31, 7.23, 8.24], [6.55, 5.19, 5.6], [4.42, 5.89, 3.46]]}}, "density": {"method": "It's an input.", "g_per_cm3": 2.44}, "pressure": {"method": "The static pressure at that density, in r²SCAN+rVV10 by our DFT code.", "known_error": "It was within 1.5 GPa of VASP's in 19 films. It depends on the quench, and isn't a prediction of a deposited film's stress.", "gpa": 5.9}, "thermal_conductivity": {"method": "Calculated by the harmonic theory of Allen and Feldman, in r²SCAN+rVV10 without spin, by our plane-wave PAW DFT code. That relaxed the cell's atoms again at its volume, to 0.003 eV/Å, and found its force constants by perturbation theory, at 500 eV and the k-point (¼, ¼, ¼). They were interpolated to 4×4×4 wavevectors. The long-ranged forces of the Born charges are left out in this cell, where the filled and empty levels at that k-point, which may be a defect's, lie within 0.5 eV, and the levels there are smeared by 0.05 eV. A mode's diffusivity sums its couplings to the others by the heat flux, and we gave that sum's delta function a Gaussian's standard deviation of 2.2 meV, which is four spacings of the lower half of the modes. The modes have Bose–Einstein statistics, and the structure is frozen at every temperature. Anharmonicity, the long free paths of sound waves, any electrons' heat and a film's interfaces are left out.", "known_error": "It failed its check, and can read far too low. For 17 films of silicon nitride, silicon and carbon at room temperature, it gave a median 0.7 of the measured value, and 0.4 to 1.0 for eight in ten. It told them apart no better than one constant does. Hydrogenated silicon came out at a third of the measured value, and a bulk diamond-like carbon at under a tenth. Three carbon films read 0.8 to 1.5 at room temperature, and 0.4 to 0.9 at 100 K.", "cautions": ["Some of these results are doubtful; see the notes after them."], "at_300_k_w_per_m_k": 1.17, "along_x_y_and_z_at_300_k_w_per_m_k": [1.28, 1.26, 0.966], "by_temperature_w_per_m_k": {"100 K": 0.405, "150 K": 0.662, "200 K": 0.874, "250 K": 1.04, "300 K": 1.17, "400 K": 1.34, "500 K": 1.45, "600 K": 1.52}, "notes_on_the_results": {"cautions": ["In this cell, halving or doubling the Gaussian changes the value at 100 K by 13%."]}}, "notes_on_the_results": {"remarks": ["2 of the 6 melts ended with crystallites or stacked layers, and are left out."]}, "run_times": ["r²SCAN+rVV10 relaxation, perturbation theory and Allen–Feldman sums in our DFT code (113 atoms): 515 s on 16 vCPUs (AMD EPYC)."]}